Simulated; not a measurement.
{"formula": "Na3Li2SbO5", "space_group": "C2/m", "property": "Bader charges", "method": {"name": "r²SCAN, with Bader's analysis of the density", "program": "our DFT code", "known_error": "In our tests on over 100 crystals, our DFT code's and VASP's mean charges of an element differed by 0.01 e in the median, and by about 0.3 e at most, in perchlorates, where our DFT code's match a calculation with all the electrons."}, "notes": ["A Bader charge is not an oxidation state: in a salt it's usually smaller, and in an alloy it also counts how the atoms share the space.", "Our own script averages the atoms' charges, and gives any maximum of the density on a bond between two like atoms of a non-metal or metalloid to those atoms.", "The values leave out spin–orbit coupling.", "The remaining notes are on the crystal's structure and ground state.", "The gap in r²SCAN is typically 20 to 30% too narrow, by our tests."], "structure": {"cell": {"a": 10.134, "b": 4.226, "c": 6.348, "beta": 107.93}, "sites": [["Na", "2a", 0, 0, 0], ["Na", "4i", 0.2996, 0, 0.1646], ["Li", "4i", 0.3086, 0, 0.6125], ["Sb", "2c", 0, 0, 0.5], ["O", "2d", 0, 0.5, 0.5], ["O", "4i", 0.1447, 0, 0.3517], ["O", "4i", 0.1484, 0, 0.7898]], "relaxed_in": "r²SCAN", "starting_structure": "a calculated one, made by putting other elements into a structure from the Materials Project or the Crystallography Open Database and relaxing it with the learned potential PET-OMat"}, "values": {"mean_charges_e": {"Na": 0.85, "Li": 0.9, "Sb": 2.98, "O": -1.46}, "mean_basin_volumes_Å3": {"Na": 8.6, "Li": 3.4, "Sb": 9.3, "O": 17.2}}, "ground_state": {"method": "r²SCAN", "program": "our DFT code", "energy_above_hull_meV_per_atom": 49, "magnetic_order": "none"}, "run_times": {"this_property": ["Our DFT code, r²SCAN single point with Bader charges (11 atoms, 288 k-points): 31 s on 4 vCPUs (Intel Xeon)."]}}